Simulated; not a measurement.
{"formula": "Ni8Pt2Sn", "space_group": "C2/m", "property": "orbital make-up of the electronic states", "method": {"name": "r²SCAN, with Löwdin's projections of the states", "program": "our DFT code", "known_error": "In our tests on 61 crystals, our DFT code and VASP agreed within 0.05 eV on a centre and 1 point on a share nine times in ten, but another choice of orbitals often changes a share by 10 to 60% of itself, and typically moves a centre by 0.1 eV, or by 0.3 for an early metal's d and 0.7 for a metal's p."}, "notes": ["Our DFT code projects the states on free atoms' orbitals, made orthogonal by Löwdin's method, and our own script averages over energy, so counts and shares are approximate.", "A shell's centre is the mean energy of the middle 80% of its filled states, over all its element's atoms, and its marks are the means around their 10% and 90% points. Its count includes its share of the bonds, so a formally empty shell has one too.", "Energies are from the Fermi level, and states are counted down to −12 eV, or −17 for Sn 5s and Sn 5p. A shell may have gaps between its marks, so its centre is a mean and needn't be a level. Weight in a distant band can pull a mark far out, and the centre too.", "Densities of states are of both spins, and are converged to about 5%, except beside narrow peaks and in dips. Those at the Fermi level are averaged over about 0.1 eV, so beside a steep edge they take in its tail.", "The rest of the states lies in shells that aren't named, such as most elements' outer s, or in no orbital, as between the atoms. Most metals' empty p shells aren't projected on, so their neighbours' counts and shares take in part of that weight.", "These states are calculated without spin–orbit coupling, which would split Pt 5d and Sn 5p.", "The remaining notes are on the crystal's structure and ground state.", "r²SCAN can give a metal moments that are too large, or that the real one lacks, and can choose the wrong order."], "values": {"filled_shells": {"Ni 3d": {"electrons_per_atom": 8.8, "centre_eV": -2.03, "lower_mark_eV": -4.1, "upper_mark_eV": -0.6}, "Pt 5d": {"electrons_per_atom": 9.0, "centre_eV": -3.95, "lower_mark_eV": -5.9, "upper_mark_eV": -0.9}, "Sn 5s": {"electrons_per_atom": 1.4, "centre_eV": -8.92, "lower_mark_eV": -10.7, "upper_mark_eV": -4.1}, "Sn 5p": {"electrons_per_atom": 3.1, "centre_eV": -4.65, "lower_mark_eV": -7.2, "upper_mark_eV": -1.9}}, "states_at_the_fermi_level_per_eV_per_atom": 1.13, "mean_states_per_eV_per_atom_in_ranges_from_the_fermi_level": {"−1.5 to 0 eV": 1.79, "−0.3 to 0 eV": 1.03, "0 to 0.3 eV": 1.05, "0 to 1.5 eV": 0.58}, "shares_at_the_fermi_level_percent": {"Ni 3d": 81, "Pt 5d": 11, "Sn 5p": 2, "Sn 5s": 1, "the rest": 6}, "states_at_the_fermi_level_per_eV_per_atom_of_its_element": {"Ni 3d": 1.26, "Pt 5d": 0.67, "Sn 5s": 0.071, "Sn 5p": 0.23}}, "structure": {"cell": {"a": 13.128, "b": 3.676, "c": 5.795, "beta": 105.76}, "sites": [["Ni", "4i", 0.0886, 0, 0.4605], ["Ni", "4i", 0.1828, 0, 0.9115], ["Ni", "4i", 0.3623, 0, 0.8171], ["Ni", "4i", 0.4563, 0, 0.2826], ["Pt", "4i", 0.277, 0, 0.3561], ["Sn", "2a", 0, 0, 0]], "relaxed_in": "r²SCAN", "starting_structure": "a calculated one from the Alexandria database"}, "ground_state": {"method": "r²SCAN", "program": "our DFT code", "energy_above_hull_meV_per_atom": 70, "magnetic_order": "ferromagnetic"}, "notes_on_the_results": {"notes": ["Within 1.5 eV of the Fermi level the density of states, per eV and atom and averaged over about 0.1 eV, is highest (2.57) at −1.10 eV. Within 1.5 eV of the Fermi level it is lowest (0.31) at the upper end of that range."]}, "run_times": {"this_property": ["Our DFT code, r²SCAN single point with density of states (11 atoms, 700 k-points, 4,332-point k-mesh for the density of states, spin-polarised): 4.2 min on 16 vCPUs (AMD EPYC)."]}}